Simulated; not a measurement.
{"material": "amorphous Si₄₉Ta₄₅Al₆ oxide", "family": "silicate, aluminate and oxynitride glasses", "design": {"Al": 6, "Mg": 0, "Sr": 0, "La": 0, "Y": 0, "Sc": 0, "Ta": 45, "Ti": 0, "nitrogen": 0}, "nominal_atomic_percent": {"Si": 15.34, "Ta": 14.09, "Al": 1.88, "O": 68.7}, "method": "A learned potential (a NEP fitted to r²SCAN) cooled 16 melts of about 401 atoms from 3645 K at 7 K/ps in LAMMPS. Anions were kept from pairing in the melts, and any percentage of N in the name is of the anions. The densities and neighbours are the potential's, at 300 K, over the 16 that stayed amorphous. The mean coordination counts the anions around a cation, which lie within 2.4 Å of Al, 2.1 Å of Si and 2.6 Å of Ta. The neighbours are counted in the same way. The rest are means over small cells, which the potential quenched faster. r²SCAN in the DFT code relaxed the atoms without spin, in a cell whose volume the potential had set, and HSE06 was run on the result. A gap lies between a cell's highest filled and lowest empty levels at Γ, so tail and defect states count. The formation energy is from the elements' crystals and O₂ and N₂ molecules, with no correction. The quench is many orders of magnitude faster than any real melt's, and the glass has no hydrogen or pores, so a deposited film may be denser or lighter. This composition may crystallise or unmix when it is really melted.", "check_against_measurements": {"summary": "This method's density was compared with 56 measurements on bulk silicate, aluminate and oxynitride glasses, of which 23 were new after the potential's last refit. It was 4% low on average and 11% low at worst, in the only glass with Ta, and a change between two glasses was off by 3.7% (root mean square). Only one glass had Ti, and every one with nitrogen also had Mg, Sr, Sc, Y or La. The number density is the same quantity over the known mean mass, so it has the same errors. No deposited film was compared, and nor was any gap, formation energy or coordination number.", "properties": {"density": {"bar": "met", "least_change_taken_as_resolved": "8%"}, "number density": {"bar": "met", "least_change_taken_as_resolved": "8%"}}}, "density_g_per_cm3": {"mean": 4.364, "standard_error": 0.026}, "atoms_per_nm3": {"mean": 63.645, "standard_error": 0.369}, "mean_coordination": {"mean": 4.547, "standard_error": 0.011}, "formation_energy_ev_per_atom": {"mean": -2.935, "standard_error": 0.003}, "r2scan_gap_ev": {"mean": 3.896, "standard_error": 0.106}, "hse06_gap_ev": {"mean": 5.021, "standard_error": 0.104}, "each_glass_density_g_per_cm3": [4.105, 4.347, 4.423, 4.341, 4.561, 4.449, 4.291, 4.425, 4.285, 4.315, 4.355, 4.309, 4.316, 4.429, 4.485, 4.382], "neighbours": {"Al": {"O": {"number": 4.074, "distance_angstrom": 1.767}}, "Si": {"O": {"number": 4.0, "distance_angstrom": 1.625}}, "Ta": {"O": {"number": 5.206, "distance_angstrom": 1.957}}}, "small_cells": {"asked": 6, "relaxed": 6, "with_hse06": 6, "whose_relaxation_ended_early": 0, "with_crystalline_order": 0}, "run_times": ["a learned potential's quench at 7 K/ps in LAMMPS, 4 melts to a run, 4 runs (399 to 403 atoms): 3,568 to 4,491 s each on 4 vCPUs (AMD EPYC).", "a learned potential's quench of 6 small cells in LAMMPS (77 atoms): 197 s on 4 vCPUs (AMD EPYC).", "r²SCAN relaxation, 6 runs (77 to 83 atoms): 35 to 134 s each on 16 vCPUs (AMD EPYC, Intel Xeon).", "r²SCAN single point, 6 runs (77 to 83 atoms): 6 to 22 s each on 16 vCPUs (AMD EPYC, Intel Xeon).", "HSE06 single point, 6 runs (77 to 83 atoms): 12 to 58 s each on 16 vCPUs (AMD EPYC, Intel Xeon)."]}